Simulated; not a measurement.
{"series": "one of the bonds at site 90 in a stack of SiO₂ on Si(001) (model 3), and in stacks of the same bonding, by the channel's share of Ge", "what_changes": "the channel's share of Ge", "about": "These values are gathered from the members' own records, and the series may have further members that aren't given here. A pair of members is compared in the methods that have both. The methods disagree on it if two put it in opposite orders, each by more than any stated margin, and it's otherwise too close to tell if one is within that margin. Signs are counted likewise. A percentage is null where the mean size is within the margin. Agreement between methods doesn't show that they're right.", "quantities": [{"quantity": "the level +2/0, in eV over the valence edge that each member names", "methods_and_checks": [{"for": ["0%: one of the stack's own Si–Si bonds, 1.5 Å into the Si from interface 1, Si(001) under SiO₂ (at Si90), from the valence edge of Si"], "about": "Plane-wave PAW DFT, with waves that fade out about a cutoff of 510 eV and end at 561, the one k-point (¼, ¼, ¼) and 0.01 eV of Gaussian smearing. The meta-GGA r²SCAN and the screened hybrid HSE06 each relaxed all the atoms, at a fixed lattice. Each cell is a periodic stack of 200 to 350 atoms or so, and a charge's images are corrected for in a model of layered dielectrics. Each charge has the lowest form that a search found near that site with the charge kept at the defect. Where a level lies outside the stack's gap, one of its charges is only metastable, and may lie several eV over a form that gives its carrier to the bands. A layer's band edges are calculated apart, in the same functional on a k-mesh, and lined up by the potential at its inner atoms. They are the bulk material's, and lack a thin layer's confinement, though a monolayer's are those of the lone sheet. A crystal's have r²SCAN's shift from spin–orbit coupling, which nothing else has, and a glass's lie in the tails of its bands. Against 10 measured levels of dangling bonds at Si and SiC under SiO₂, HSE06 was 0.58 eV off on average (28% of the gap). That failed our check, as it did no better between like cases than predicting no change. On Si its +1/0 levels were on average 0.31 eV too low (28%), and its 0/−1 levels 0.13 eV too high (12%). On SiC those of a C adatom over a second-layer C, which may not be the measured centre, were 2.01 eV too high (62%). Against 46 measured levels of main-group defects in bulk crystals, placed in the middle of such stacks' channels, HSE06 gave a value for 43, and was 0.13 eV off on average (7% of the gap). That missed our marks, but beat predicting no change between like cases. Against 24 measured levels of transition metals placed likewise, HSE06 was 0.18 eV off on average (13% of the gap). That passed our check. Against 9 measured levels in insulators, which are less surely assigned, HSE06 gave a value for 7, and was 0.54 eV off on average (8% of the insulator's calculated gap), mostly too low. That missed our marks, but beat predicting no change between like cases. Against 36 measured valence offsets at insulators, HSE06 was 0.73 eV off on average (36% of their size), mostly too low. That missed our marks, but beat predicting no change between like cases. HSE06's isotropic hyperfine couplings were a median of 22% from 9 measured ones. That missed our marks, but beat predicting no change between like cases. On SiO₂ on Si(001) (model 3): The disorder of so small a cell leaves a built-in field of about 0.5 V/nm in the film, in HSE06, which shifts its levels with depth."}, {"for": ["25%: one of the stack's own Si–Si bonds, 1.5 Å into the Si₀.₇₅Ge₀.₂₅ from interface 1, strained Si₀.₇₅Ge₀.₂₅(001) under SiO₂ (at Si90), from the valence edge of Si₀.₇₅Ge₀.₂₅"], "about": "Plane-wave PAW DFT, with waves that fade out about a cutoff of 510 eV and end at 561, the one k-point (¼, ¼, ¼) and 0.01 eV of Gaussian smearing. The meta-GGA r²SCAN and the screened hybrid HSE06 each relaxed all the atoms, at a fixed lattice. Each cell is a periodic stack of 200 to 350 atoms or so, and a charge's images are corrected for in a model of layered dielectrics. Each charge has the lowest form that a search found near that site with the charge kept at the defect. Where a level lies outside the stack's gap, one of its charges is only metastable, and may lie several eV over a form that gives its carrier to the bands. A layer's band edges are calculated apart, in the same functional on a k-mesh, and lined up by the potential at its inner atoms. They are the bulk material's, and lack a thin layer's confinement, though a monolayer's are those of the lone sheet. A crystal's have r²SCAN's shift from spin–orbit coupling, which nothing else has, and a glass's lie in the tails of its bands. Against 10 measured levels of dangling bonds at Si and SiC under SiO₂, HSE06 was 0.58 eV off on average (28% of the gap). That failed our check, as it did no better between like cases than predicting no change. On Si its +1/0 levels were on average 0.31 eV too low (28%), and its 0/−1 levels 0.13 eV too high (12%). On SiC those of a C adatom over a second-layer C, which may not be the measured centre, were 2.01 eV too high (62%). Against 46 measured levels of main-group defects in bulk crystals, placed in the middle of such stacks' channels, HSE06 gave a value for 43, and was 0.13 eV off on average (7% of the gap). That missed our marks, but beat predicting no change between like cases. Against 24 measured levels of transition metals placed likewise, HSE06 was 0.18 eV off on average (13% of the gap). That passed our check. Against 9 measured levels in insulators, which are less surely assigned, HSE06 gave a value for 7, and was 0.54 eV off on average (8% of the insulator's calculated gap), mostly too low. That missed our marks, but beat predicting no change between like cases. Against 36 measured valence offsets at insulators, HSE06 was 0.73 eV off on average (36% of their size), mostly too low. That missed our marks, but beat predicting no change between like cases. HSE06's isotropic hyperfine couplings were a median of 22% from 9 measured ones. That missed our marks, but beat predicting no change between like cases. On SiO₂ on strained Si₀.₇₅Ge₀.₂₅(001): The disorder of so small a cell leaves a built-in field of about 0.5 V/nm in the film, in HSE06, which shifts its levels with depth. The alloy's order has two planes of pure Si and two of half Ge in turn, which a trend with depth will follow. The three planes beside interface 2 have no Ge."}, {"for": ["50%: one of the stack's own Si–Si bonds, 1.5 Å into the Si₀.₅Ge₀.₅ from interface 1, strained Si₀.₅Ge₀.₅(001) under SiO₂ (at Si90), from the valence edge of Si₀.₅Ge₀.₅"], "about": "Plane-wave PAW DFT, with waves that fade out about a cutoff of 510 eV and end at 561, the one k-point (¼, ¼, ¼) and 0.01 eV of Gaussian smearing. The meta-GGA r²SCAN and the screened hybrid HSE06 each relaxed all the atoms, at a fixed lattice. Each cell is a periodic stack of 200 to 350 atoms or so, and a charge's images are corrected for in a model of layered dielectrics. Each charge has the lowest form that a search found near that site with the charge kept at the defect. Where a level lies outside the stack's gap, one of its charges is only metastable, and may lie several eV over a form that gives its carrier to the bands. A layer's band edges are calculated apart, in the same functional on a k-mesh, and lined up by the potential at its inner atoms. They are the bulk material's, and lack a thin layer's confinement, though a monolayer's are those of the lone sheet. A crystal's have r²SCAN's shift from spin–orbit coupling, which nothing else has, and a glass's lie in the tails of its bands. Against 10 measured levels of dangling bonds at Si and SiC under SiO₂, HSE06 was 0.58 eV off on average (28% of the gap). That failed our check, as it did no better between like cases than predicting no change. On Si its +1/0 levels were on average 0.31 eV too low (28%), and its 0/−1 levels 0.13 eV too high (12%). On SiC those of a C adatom over a second-layer C, which may not be the measured centre, were 2.01 eV too high (62%). Against 46 measured levels of main-group defects in bulk crystals, placed in the middle of such stacks' channels, HSE06 gave a value for 43, and was 0.13 eV off on average (7% of the gap). That missed our marks, but beat predicting no change between like cases. Against 24 measured levels of transition metals placed likewise, HSE06 was 0.18 eV off on average (13% of the gap). That passed our check. Against 9 measured levels in insulators, which are less surely assigned, HSE06 gave a value for 7, and was 0.54 eV off on average (8% of the insulator's calculated gap), mostly too low. That missed our marks, but beat predicting no change between like cases. Against 36 measured valence offsets at insulators, HSE06 was 0.73 eV off on average (36% of their size), mostly too low. That missed our marks, but beat predicting no change between like cases. HSE06's isotropic hyperfine couplings were a median of 22% from 9 measured ones. That missed our marks, but beat predicting no change between like cases. On SiO₂ on strained Si₀.₅Ge₀.₅(001): The disorder of so small a cell leaves a built-in field of about 0.5 V/nm in the film, in HSE06, which shifts its levels with depth."}], "members": [{"member": "0%: one of the stack's own Si–Si bonds, 1.5 Å into the Si from interface 1, Si(001) under SiO₂ (at Si90), from the valence edge of Si", "HSE06": -0.69, "HISS": -0.6, "TASK": -1.11, "r²SCAN": -0.91}, {"member": "25%: one of the stack's own Si–Si bonds, 1.5 Å into the Si₀.₇₅Ge₀.₂₅ from interface 1, strained Si₀.₇₅Ge₀.₂₅(001) under SiO₂ (at Si90), from the valence edge of Si₀.₇₅Ge₀.₂₅", "HSE06": -0.84, "HISS": -0.78, "TASK": -1.26, "r²SCAN": -1.05}, {"member": "50%: one of the stack's own Si–Si bonds, 1.5 Å into the Si₀.₅Ge₀.₅ from interface 1, strained Si₀.₅Ge₀.₅(001) under SiO₂ (at Si90), from the valence edge of Si₀.₅Ge₀.₅", "HSE06": -1.08, "HISS": -1.04, "TASK": -1.49, "r²SCAN": -1.27}], "agreement": {"margin": 0.05, "HISS against HSE06": {"on_each_member's_sign": {"agree": 3, "disagree": 0}, "on_each_pair's_order": {"agree": 3, "disagree": 0}, "mean_difference": 0.0633, "mean_absolute_difference_as_percent_of_the_mean_size": 7.3, "mean_absolute_difference_in_changes_between_members_as_percent_of_their_mean_size": 12.8}, "TASK against HSE06": {"on_each_member's_sign": {"agree": 3, "disagree": 0}, "on_each_pair's_order": {"agree": 3, "disagree": 0}, "mean_difference": -0.417, "mean_absolute_difference_as_percent_of_the_mean_size": 47.9, "mean_absolute_difference_in_changes_between_members_as_percent_of_their_mean_size": 2.6}, "r²SCAN against HSE06": {"on_each_member's_sign": {"agree": 3, "disagree": 0}, "on_each_pair's_order": {"agree": 3, "disagree": 0}, "mean_difference": -0.207, "mean_absolute_difference_as_percent_of_the_mean_size": 23.8, "mean_absolute_difference_in_changes_between_members_as_percent_of_their_mean_size": 7.7}}}, {"quantity": "the formation energy of charge +2, in eV, with atoms exchanged with their elements and the Fermi level at the valence edge that each member names", "methods_and_checks": [{"for": ["0%: one of the stack's own Si–Si bonds, 1.5 Å into the Si from interface 1, Si(001) under SiO₂ (at Si90), from the valence edge of Si"], "about": "Plane-wave PAW DFT, with waves that fade out about a cutoff of 510 eV and end at 561, the one k-point (¼, ¼, ¼) and 0.01 eV of Gaussian smearing. The meta-GGA r²SCAN and the screened hybrid HSE06 each relaxed all the atoms, at a fixed lattice. Each cell is a periodic stack of 200 to 350 atoms or so, and a charge's images are corrected for in a model of layered dielectrics. Each charge has the lowest form that a search found near that site with the charge kept at the defect. Where a level lies outside the stack's gap, one of its charges is only metastable, and may lie several eV over a form that gives its carrier to the bands. A layer's band edges are calculated apart, in the same functional on a k-mesh, and lined up by the potential at its inner atoms. They are the bulk material's, and lack a thin layer's confinement, though a monolayer's are those of the lone sheet. A crystal's have r²SCAN's shift from spin–orbit coupling, which nothing else has, and a glass's lie in the tails of its bands. Against 10 measured levels of dangling bonds at Si and SiC under SiO₂, HSE06 was 0.58 eV off on average (28% of the gap). That failed our check, as it did no better between like cases than predicting no change. On Si its +1/0 levels were on average 0.31 eV too low (28%), and its 0/−1 levels 0.13 eV too high (12%). On SiC those of a C adatom over a second-layer C, which may not be the measured centre, were 2.01 eV too high (62%). Against 46 measured levels of main-group defects in bulk crystals, placed in the middle of such stacks' channels, HSE06 gave a value for 43, and was 0.13 eV off on average (7% of the gap). That missed our marks, but beat predicting no change between like cases. Against 24 measured levels of transition metals placed likewise, HSE06 was 0.18 eV off on average (13% of the gap). That passed our check. Against 9 measured levels in insulators, which are less surely assigned, HSE06 gave a value for 7, and was 0.54 eV off on average (8% of the insulator's calculated gap), mostly too low. That missed our marks, but beat predicting no change between like cases. Against 36 measured valence offsets at insulators, HSE06 was 0.73 eV off on average (36% of their size), mostly too low. That missed our marks, but beat predicting no change between like cases. HSE06's isotropic hyperfine couplings were a median of 22% from 9 measured ones. That missed our marks, but beat predicting no change between like cases. On SiO₂ on Si(001) (model 3): The disorder of so small a cell leaves a built-in field of about 0.5 V/nm in the film, in HSE06, which shifts its levels with depth."}, {"for": ["25%: one of the stack's own Si–Si bonds, 1.5 Å into the Si₀.₇₅Ge₀.₂₅ from interface 1, strained Si₀.₇₅Ge₀.₂₅(001) under SiO₂ (at Si90), from the valence edge of Si₀.₇₅Ge₀.₂₅"], "about": "Plane-wave PAW DFT, with waves that fade out about a cutoff of 510 eV and end at 561, the one k-point (¼, ¼, ¼) and 0.01 eV of Gaussian smearing. The meta-GGA r²SCAN and the screened hybrid HSE06 each relaxed all the atoms, at a fixed lattice. Each cell is a periodic stack of 200 to 350 atoms or so, and a charge's images are corrected for in a model of layered dielectrics. Each charge has the lowest form that a search found near that site with the charge kept at the defect. Where a level lies outside the stack's gap, one of its charges is only metastable, and may lie several eV over a form that gives its carrier to the bands. A layer's band edges are calculated apart, in the same functional on a k-mesh, and lined up by the potential at its inner atoms. They are the bulk material's, and lack a thin layer's confinement, though a monolayer's are those of the lone sheet. A crystal's have r²SCAN's shift from spin–orbit coupling, which nothing else has, and a glass's lie in the tails of its bands. Against 10 measured levels of dangling bonds at Si and SiC under SiO₂, HSE06 was 0.58 eV off on average (28% of the gap). That failed our check, as it did no better between like cases than predicting no change. On Si its +1/0 levels were on average 0.31 eV too low (28%), and its 0/−1 levels 0.13 eV too high (12%). On SiC those of a C adatom over a second-layer C, which may not be the measured centre, were 2.01 eV too high (62%). Against 46 measured levels of main-group defects in bulk crystals, placed in the middle of such stacks' channels, HSE06 gave a value for 43, and was 0.13 eV off on average (7% of the gap). That missed our marks, but beat predicting no change between like cases. Against 24 measured levels of transition metals placed likewise, HSE06 was 0.18 eV off on average (13% of the gap). That passed our check. Against 9 measured levels in insulators, which are less surely assigned, HSE06 gave a value for 7, and was 0.54 eV off on average (8% of the insulator's calculated gap), mostly too low. That missed our marks, but beat predicting no change between like cases. Against 36 measured valence offsets at insulators, HSE06 was 0.73 eV off on average (36% of their size), mostly too low. That missed our marks, but beat predicting no change between like cases. HSE06's isotropic hyperfine couplings were a median of 22% from 9 measured ones. That missed our marks, but beat predicting no change between like cases. On SiO₂ on strained Si₀.₇₅Ge₀.₂₅(001): The disorder of so small a cell leaves a built-in field of about 0.5 V/nm in the film, in HSE06, which shifts its levels with depth. The alloy's order has two planes of pure Si and two of half Ge in turn, which a trend with depth will follow. The three planes beside interface 2 have no Ge."}, {"for": ["50%: one of the stack's own Si–Si bonds, 1.5 Å into the Si₀.₅Ge₀.₅ from interface 1, strained Si₀.₅Ge₀.₅(001) under SiO₂ (at Si90), from the valence edge of Si₀.₅Ge₀.₅"], "about": "Plane-wave PAW DFT, with waves that fade out about a cutoff of 510 eV and end at 561, the one k-point (¼, ¼, ¼) and 0.01 eV of Gaussian smearing. The meta-GGA r²SCAN and the screened hybrid HSE06 each relaxed all the atoms, at a fixed lattice. Each cell is a periodic stack of 200 to 350 atoms or so, and a charge's images are corrected for in a model of layered dielectrics. Each charge has the lowest form that a search found near that site with the charge kept at the defect. Where a level lies outside the stack's gap, one of its charges is only metastable, and may lie several eV over a form that gives its carrier to the bands. A layer's band edges are calculated apart, in the same functional on a k-mesh, and lined up by the potential at its inner atoms. They are the bulk material's, and lack a thin layer's confinement, though a monolayer's are those of the lone sheet. A crystal's have r²SCAN's shift from spin–orbit coupling, which nothing else has, and a glass's lie in the tails of its bands. Against 10 measured levels of dangling bonds at Si and SiC under SiO₂, HSE06 was 0.58 eV off on average (28% of the gap). That failed our check, as it did no better between like cases than predicting no change. On Si its +1/0 levels were on average 0.31 eV too low (28%), and its 0/−1 levels 0.13 eV too high (12%). On SiC those of a C adatom over a second-layer C, which may not be the measured centre, were 2.01 eV too high (62%). Against 46 measured levels of main-group defects in bulk crystals, placed in the middle of such stacks' channels, HSE06 gave a value for 43, and was 0.13 eV off on average (7% of the gap). That missed our marks, but beat predicting no change between like cases. Against 24 measured levels of transition metals placed likewise, HSE06 was 0.18 eV off on average (13% of the gap). That passed our check. Against 9 measured levels in insulators, which are less surely assigned, HSE06 gave a value for 7, and was 0.54 eV off on average (8% of the insulator's calculated gap), mostly too low. That missed our marks, but beat predicting no change between like cases. Against 36 measured valence offsets at insulators, HSE06 was 0.73 eV off on average (36% of their size), mostly too low. That missed our marks, but beat predicting no change between like cases. HSE06's isotropic hyperfine couplings were a median of 22% from 9 measured ones. That missed our marks, but beat predicting no change between like cases. On SiO₂ on strained Si₀.₅Ge₀.₅(001): The disorder of so small a cell leaves a built-in field of about 0.5 V/nm in the film, in HSE06, which shifts its levels with depth."}], "members": [{"member": "0%: one of the stack's own Si–Si bonds, 1.5 Å into the Si from interface 1, Si(001) under SiO₂ (at Si90), from the valence edge of Si", "HSE06": 1.39, "HISS": 1.21, "r²SCAN": 1.83}, {"member": "25%: one of the stack's own Si–Si bonds, 1.5 Å into the Si₀.₇₅Ge₀.₂₅ from interface 1, strained Si₀.₇₅Ge₀.₂₅(001) under SiO₂ (at Si90), from the valence edge of Si₀.₇₅Ge₀.₂₅", "HSE06": 1.68, "HISS": 1.55, "r²SCAN": 2.09}, {"member": "50%: one of the stack's own Si–Si bonds, 1.5 Å into the Si₀.₅Ge₀.₅ from interface 1, strained Si₀.₅Ge₀.₅(001) under SiO₂ (at Si90), from the valence edge of Si₀.₅Ge₀.₅", "HSE06": 2.16, "HISS": 2.07, "r²SCAN": 2.54}], "agreement": {"margin": 0.05, "all methods": {"on_each_member's_sign": {"agree": 3, "disagree": 0}, "on_each_pair's_order": {"agree": 3, "disagree": 0}}, "HISS against HSE06": {"on_each_member's_sign": {"agree": 3, "disagree": 0}, "on_each_pair's_order": {"agree": 3, "disagree": 0}, "mean_difference": -0.133, "mean_absolute_difference_as_percent_of_the_mean_size": 7.6, "mean_absolute_difference_in_changes_between_members_as_percent_of_their_mean_size": 11.7}, "r²SCAN against HSE06": {"on_each_member's_sign": {"agree": 3, "disagree": 0}, "on_each_pair's_order": {"agree": 3, "disagree": 0}, "mean_difference": 0.41, "mean_absolute_difference_as_percent_of_the_mean_size": 23.5, "mean_absolute_difference_in_changes_between_members_as_percent_of_their_mean_size": 7.8}}}]}